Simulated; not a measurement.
{"material": "amorphous SiO₂/largely crystalline HfO₂ with an oxide layer of 75% Ge and 25% Ta", "family": "dipole layers between amorphous silica and largely crystalline hafnia", "design": {"dopant": "Ta", "codopant": "Ge", "share": 75}, "added_cations_1e14_per_cm2": {"Ge": 5.44, "Ta": 1.81}, "method": "Learned potentials made this structure. NEP89 quenched the two films, and PET-MAD relaxed them, and then, with every mass set to 25 u, melted the middle of the stack at 5000 K, held it at 3200 K for 4.5 ps, cooled it to 1400 K in 9 ps and then to 100 K, and relaxed it. r²SCAN at 500 eV (PAW, Γ point, dipole correction) then relaxed it for up to 12 steps, towards 0.12 eV/Å. Atoms tagged 0 stayed where the potentials put them, and those tagged 2 moved as one body. The undoped stacks' and crystalline oxides' values were calculated beforehand in the DFT code, with the same PAW files. A threshold shift is the vacuum step of a blank, which is the same stack with a layer of HfO₂, less this stack's.", "check_against_measurements": "This method missed its check: for six elements, differences between mean shifts were 0.32 V off, where 0.25 was allowed and predicting no change gives 0.44. That supports a large change's direction, and not its size. The other quantities are unchecked. No measured shift was compared for Ge.", "limits": "There is no silicon channel, gate metal or fixed charge, and the layer was put at the interface by hand. The potentials have no explicit long-range electrostatics. PET-MAD's energies favour large dipoles more than r²SCAN's do, so it probably exaggerates differences between layers. The slab's free faces can set its gap. The melt's height is fixed by an assumed volume for each oxide, which the added thickness mostly repeats.", "note": "This is one small glass. Its step scatters from glass to glass by 0.6 to 1.2 V, depending on the layer, so only the mean of many is a prediction. A state's shares are as the DFT code divides it among the atoms, and another division would give other shares.", "zero_of_the_shifts": "The blank only adds HfO₂ to HfO₂, which should shift nothing, yet its vacuum step lies 0.26 ± 0.05 V from that of the stack with no layer, for an unknown cause. So the zero of these shifts is unsure by about that much, and those from the blank were mostly more negative than the measured ones. This layer's mean shift is negative from the blank and positive from the stack with no layer, so the calculation doesn't show which way it moves a threshold.", "threshold_shift_of_all_cells_V": {"mean": -0.209, "standard_error": 0.072, "cells": 126, "mean_from_the_stack_with_no_layer": 0.06}, "r2SCAN": {"vacuum_step_hafnia_less_silica_eV": -1.911, "slab_gap_eV": 4.011, "highest_filled_state_shares": {"Si": 0.0, "O": 0.93, "Hf": 0.06, "Ge": 0.0, "Ta": 0.01}, "lowest_empty_state_shares": {"Si": 0.0, "O": 0.49, "Hf": 0.3, "Ge": 0.19, "Ta": 0.01}, "threshold_shift_V": 0.133, "largest_force_left_eV_per_angstrom": 0.089, "dopants": {"Ge": {"effective_coordination_number": 4.14, "oxygen_bond_angstrom": 1.764, "share_of_its_oxygens_on_Si": 0.42, "share_of_its_oxygens_on_Hf": 0.5}, "Ta": {"effective_coordination_number": 4.98, "oxygen_bond_angstrom": 1.929, "share_of_its_oxygens_on_Si": 0.44, "share_of_its_oxygens_on_Hf": 0.44}}, "Si_O_Si_bridges": 39, "oxygens_on_one_Si": 18, "O_O_bonds": 0}, "structure_from_the_learned_potentials": {"cell_angstrom": [10.5, 10.5, 29.0], "elements": "Si O O Si O O O O O O O O O O Si O O O O Si O Si O Si O O O Si O O Si O Si Si O O O O O Si O O Si Si Si Si Si O O O O O O Si Si O O O Si Si Si Si O O O O O O Si Si O O O O O Hf O O Hf Hf O O O Hf Hf O Hf O Hf O O Hf O O O O O O O O O O Hf Hf O Hf O Hf Hf Hf O O Hf O O O O O O O O Hf O O O O O O Hf O O Hf O Hf Hf O Hf O Hf Hf Hf O O O O O O O Ge O Ta Ge O Ge O Ge O O O Ge O O O Ta O O Ge O O", "tags": "0110000011001011011111110101001001100110111010111110011011000011000001101222211212122212221112222212212111211111211122111211212112221111222121221111111111111111111111111", "positions_angstrom": [[5.218, 5.362, 7.893], [1.826, 1.692, 12.109], [8.976, 3.279, 9.386], [4.324, 3.213, 6.004], [1.137, 1.319, 5.82], [6.629, 0.207, 6.022], [0.399, 10.289, 7.974], [4.559, 6.758, 7.334], [0.792, 4.686, 9.213], [2.239, 3.56, 14.174], [2.836, 3.386, 5.362], [2.194, 7.564, 6.55], [0.993, 8.775, 9.911], [7.838, 1.337, 8.14], [2.204, 3.981, 8.97], [9.313, 5.72, 10.406], [4.456, 1.588, 6.133], [8.892, 9.101, 9.355], [4.783, 7.05, 11.11], [9.42, 2.48, 15.275], [5.756, 5.475, 9.385], [4.146, 10.044, 9.288], [3.049, 0.533, 9.938], [5.648, 3.038, 11.592], [0.028, 6.51, 5.401], [9.732, 9.237, 11.794], [10.154, 7.907, 7.555], [0.736, 8.651, 11.497], [5.563, 3.87, 5.128], [4.366, 4.037, 7.426], [0.29, 6.932, 14.923], [4.326, 9.26, 6.181], [7.028, 4.199, 5.83], [9.686, 4.736, 9.07], [0.967, 7.06, 11.714], [3.38, 8.829, 8.546], [7.637, 2.713, 6.038], [4.989, 9.57, 10.555], [4.489, 1.893, 11.732], [1.472, 2.885, 6.098], [3.233, 5.306, 9.42], [7.219, 8.666, 11.249], [5.617, 8.424, 11.469], [0.607, 7.782, 6.232], [5.123, 5.935, 16.222], [0.201, 0.11, 6.353], [8.466, 9.62, 10.822], [4.788, 4.426, 11.503], [10.11, 7.916, 16.095], [6.607, 3.226, 12.888], [5.41, 8.631, 13.052], [1.792, 2.91, 7.69], [9.182, 0.542, 6.041], [4.533, 5.598, 10.433], [7.932, 2.011, 9.621], [9.522, 5.233, 7.451], [6.581, 2.674, 10.294], [2.715, 3.017, 10.119], [10.381, 8.952, 8.787], [7.81, 1.194, 6.538], [5.103, 0.162, 6.574], [3.623, 8.076, 7.12], [0.468, 4.232, 12.007], [8.281, 0.756, 10.661], [5.194, 0.178, 8.182], [0.514, 9.245, 5.517], [6.644, 5.122, 7.125], [0.252, 3.848, 5.625], [9.777, 5.136, 5.864], [3.03, 1.735, 11.014], [9.839, 6.408, 13.638], [8.309, 4.967, 5.142], [0.109, 10.027, 14.643], [5.292, 8.269, 22.047], [5.293, 5.55, 21.863], [1.795, 6.804, 23.445], [1.794, 5.551, 21.863], [6.754, 1.625, 20.061], [8.832, 6.058, 19.815], [5.29, 1.549, 23.436], [7.038, 9.501, 20.244], [3.54, 0.256, 23.801], [3.197, 1.701, 19.858], [7.041, 9.387, 22.333], [0.042, 4.142, 22.351], [1.789, 3.024, 22.054], [4.16, 1.115, 15.939], [7.038, 2.696, 23.87], [8.788, 1.549, 23.439], [8.791, 3.027, 22.058], [2.023, 7.218, 18.15], [0.187, 8.351, 18.284], [0.756, 5.642, 15.736], [7.041, 7.951, 23.867], [1.785, 0.301, 21.85], [8.796, 5.555, 21.869], [8.788, 0.302, 21.85], [1.794, 8.271, 22.047], [3.492, 9.61, 20.226], [0.039, 2.696, 23.872], [5.29, 0.298, 21.849], [1.959, 9.657, 18.26], [3.541, 4.139, 22.343], [3.644, 2.997, 18.508], [0.085, 4.429, 20.217], [5.353, 5.647, 19.684], [3.543, 7.953, 23.866], [1.851, 5.713, 19.712], [2.014, 4.19, 16.011], [10.226, 3.429, 18.408], [4.776, 1.291, 17.91], [8.756, 1.065, 15.691], [5.292, 6.803, 23.446], [5.723, 6.37, 17.712], [8.898, 4.884, 18.257], [2.763, 2.389, 16.785], [7.038, 0.254, 23.806], [3.545, 5.508, 23.818], [3.583, 4.411, 20.12], [9.58, 10.005, 17.631], [1.633, 7.764, 14.483], [3.542, 9.387, 22.329], [6.877, 6.887, 19.923], [8.778, 7.726, 18.601], [7.042, 5.508, 23.823], [0.224, 6.935, 19.843], [8.792, 8.274, 22.055], [10.439, 9.626, 20.082], [8.612, 0.335, 19.354], [5.292, 3.023, 22.052], [0.05, 5.508, 23.826], [1.788, 1.549, 23.438], [4.972, 7.372, 15.49], [5.37, 0.172, 19.552], [6.854, 8.259, 18.273], [7.447, 8.366, 16.332], [0.043, 9.389, 22.331], [0.037, 0.254, 23.806], [8.794, 6.806, 23.451], [1.631, 0.448, 19.803], [7.041, 4.141, 22.348], [5.529, 10.214, 15.531], [3.539, 2.697, 23.867], [0.046, 7.952, 23.865], [0.025, 3.051, 16.373], [2.867, 0.008, 14.876], [8.422, 2.307, 18.358], [7.044, 10.332, 18.127], [7.024, 3.052, 19.097], [5.282, 2.493, 15.192], [9.062, 9.688, 15.653], [3.268, 8.386, 18.84], [3.763, 5.081, 16.494], [1.706, 9.492, 14.134], [5.561, 3.804, 18.445], [1.074, 2.965, 13.04], [1.737, 4.234, 18.23], [10.186, 2.316, 13.859], [3.71, 6.91, 19.85], [6.52, 3.551, 14.612], [0.117, 1.643, 19.343], [7.174, 4.4, 20.235], [7.914, 9.339, 14.167], [6.17, 8.719, 14.801], [8.166, 3.498, 15.18], [6.105, 5.141, 15.198], [10.28, 5.826, 11.952], [4.845, 8.949, 18.264], [1.815, 9.468, 12.38]]}, "structure_after_r2SCAN": {"cell_angstrom": [10.5, 10.5, 29.0], "elements": "Si O O Si O O O O O O O O O O Si O O O O Si O Si O Si O O O Si O O Si O Si Si O O O O O Si O O Si Si Si Si Si O O O O O O Si Si O O O Si Si Si Si O O O O O O Si Si O O O O O Hf O O Hf Hf O O O Hf Hf O Hf O Hf O O Hf O O O O O O O O O O Hf Hf O Hf O Hf Hf Hf O O Hf O O O O O O O O Hf O O O O O O Hf O O Hf O Hf Hf O Hf O Hf Hf Hf O O O O O O O Ge O Ta Ge O Ge O Ge O O O Ge O O O Ta O O Ge O O", "tags": "0110000011001011011111110101001001100110111010111110011011000011000001101222211212122212221112222212212111211111211122111211212112221111222121221111111111111111111111111", "positions_angstrom": [[5.218, 5.362, 7.893], [1.518, 1.334, 11.877], [8.869, 3.22, 9.386], [4.324, 3.213, 6.004], [1.137, 1.319, 5.82], [6.629, 0.207, 6.022], [0.399, 10.289, 7.974], [4.559, 6.758, 7.334], [0.665, 4.651, 9.248], [1.836, 2.98, 14.038], [2.836, 3.386, 5.362], [2.194, 7.564, 6.55], [0.917, 8.667, 9.967], [7.838, 1.337, 8.14], [2.078, 3.954, 9.002], [9.074, 5.594, 10.352], [4.456, 1.588, 6.133], [8.869, 9.111, 9.309], [4.64, 7.003, 10.979], [9.094, 1.767, 15.124], [5.696, 5.392, 9.399], [4.107, 10.067, 9.257], [2.946, 0.573, 9.723], [5.45, 2.878, 11.512], [0.028, 6.51, 5.401], [9.556, 9.079, 11.776], [10.154, 7.907, 7.555], [0.523, 8.394, 11.51], [5.563, 3.87, 5.128], [4.366, 4.037, 7.426], [-0.04, 6.234, 14.887], [4.326, 9.26, 6.181], [7.028, 4.199, 5.83], [9.564, 4.671, 9.037], [0.656, 6.786, 11.666], [3.38, 8.829, 8.546], [7.637, 2.713, 6.038], [4.801, 9.594, 10.619], [4.239, 1.795, 11.664], [1.472, 2.885, 6.098], [3.138, 5.233, 9.4], [7.054, 8.628, 11.107], [5.466, 8.359, 11.388], [0.607, 7.782, 6.232], [4.706, 5.294, 16.076], [0.201, 0.11, 6.353], [8.351, 9.556, 10.767], [4.699, 4.333, 11.469], [9.767, 7.168, 16.077], [6.403, 2.889, 12.817], [5.254, 8.378, 12.982], [1.792, 2.91, 7.69], [9.182, 0.542, 6.041], [4.435, 5.509, 10.401], [7.831, 1.957, 9.626], [9.522, 5.233, 7.451], [6.413, 2.553, 10.224], [2.462, 3.02, 10.22], [10.381, 8.952, 8.787], [7.81, 1.194, 6.538], [5.103, 0.162, 6.574], [3.623, 8.076, 7.12], [0.068, 3.863, 11.951], [8.18, 0.701, 10.667], [5.194, 0.178, 8.182], [0.514, 9.245, 5.517], [6.644, 5.122, 7.125], [0.252, 3.848, 5.625], [9.777, 5.136, 5.864], [2.796, 1.633, 10.917], [9.507, 5.951, 13.56], [8.309, 4.967, 5.142], [-0.076, 9.345, 14.799], [4.795, 7.3, 21.947], [4.796, 4.58, 21.763], [1.298, 5.835, 23.344], [1.297, 4.581, 21.763], [6.245, 0.738, 19.994], [8.353, 5.113, 19.718], [4.793, 0.58, 23.336], [6.539, 8.576, 20.152], [3.043, -0.714, 23.701], [2.743, 0.712, 19.729], [6.544, 8.417, 22.233], [-0.455, 3.172, 22.25], [1.292, 2.055, 21.954], [3.979, 0.417, 15.844], [6.542, 1.727, 23.77], [8.292, 0.58, 23.338], [8.295, 2.058, 21.957], [1.526, 6.306, 18.077], [-0.301, 7.438, 18.227], [0.288, 4.862, 15.618], [6.544, 6.981, 23.766], [1.288, -0.669, 21.749], [8.299, 4.586, 21.769], [8.292, -0.667, 21.75], [1.297, 7.302, 21.946], [2.99, 8.65, 20.14], [-0.457, 1.726, 23.772], [4.793, -0.671, 21.748], [1.469, 8.745, 18.173], [3.045, 3.17, 22.243], [3.166, 2.094, 18.452], [-0.394, 3.485, 20.108], [4.887, 4.762, 19.581], [3.046, 6.983, 23.765], [1.373, 4.799, 19.63], [1.639, 3.478, 15.902], [9.772, 2.518, 18.289], [4.393, 0.464, 17.837], [8.441, 0.339, 15.532], [4.796, 5.833, 23.345], [5.257, 5.592, 17.613], [8.448, 3.975, 18.14], [2.525, 1.701, 16.586], [6.542, -0.715, 23.705], [3.048, 4.538, 23.718], [3.101, 3.481, 20.045], [9.117, 9.166, 17.622], [1.351, 7.02, 14.514], [3.046, 8.418, 22.229], [6.408, 5.963, 19.847], [8.306, 6.794, 18.52], [6.546, 4.538, 23.723], [-0.262, 6.0, 19.772], [8.296, 7.304, 21.955], [9.959, 8.699, 20.018], [8.12, -0.543, 19.319], [4.795, 2.054, 21.951], [-0.447, 4.539, 23.726], [1.292, 0.58, 23.337], [4.645, 6.75, 15.346], [4.872, -0.732, 19.474], [6.413, 7.385, 18.181], [7.104, 7.615, 16.288], [-0.453, 8.42, 22.231], [-0.46, -0.715, 23.706], [8.298, 5.836, 23.351], [1.134, -0.493, 19.714], [6.545, 3.172, 22.248], [5.463, 9.622, 15.514], [3.043, 1.727, 23.766], [-0.45, 6.982, 23.765], [-0.302, 2.235, 16.263], [2.722, -0.873, 15.035], [7.953, 1.411, 18.3], [6.576, 9.468, 18.082], [6.515, 2.134, 18.977], [5.029, 1.834, 15.032], [8.775, 8.968, 15.635], [2.79, 7.477, 18.722], [3.312, 4.5, 16.247], [1.481, 8.754, 14.249], [5.067, 2.949, 18.33], [0.662, 2.499, 12.867], [1.305, 3.35, 18.135], [9.822, 1.713, 13.673], [3.238, 5.984, 19.73], [6.242, 2.956, 14.546], [-0.338, 0.744, 19.253], [6.696, 3.463, 20.129], [7.734, 8.492, 14.124], [5.919, 8.076, 14.74], [7.861, 2.811, 15.149], [5.79, 4.508, 15.171], [10.004, 5.513, 11.884], [4.37, 8.079, 18.174], [1.604, 9.026, 12.531]]}, "run_times": ["melt and quench of 2 cells with the learned potential PET-MAD, 64 runs (169 atoms): 2,138 to 6,758 s each on 4 vCPUs (AMD EPYC, Intel Xeon).", "r²SCAN relaxation, 127 runs (169 atoms): 109 to 902 s each on 16 vCPUs (AMD EPYC, Intel Xeon).", "HSE06 single point, 4 runs (169 atoms): 449 to 876 s each on 16 vCPUs (AMD EPYC, Intel Xeon)."]}